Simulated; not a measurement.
{"formula": "Mg11Au4In9", "space_group": "Cmmm", "property": "Mössbauer parameters", "of": {"nucleus": "197Au"}, "method": {"name": "r²SCAN", "program": "dft", "known_error": "Those of linear gold(I) were 11 to 38% too small, and those of square-planar gold(III) up to 1.9 mm/s off, most of all where the measured one is near zero."}, "notes": ["Spin–orbit coupling is left out, which can move the gradients at and beside Au and In. In our tests it moved some heavy elements' by next to nothing, and Bi's in Bi₂Se₃ by over half.", "The line was fitted to shifts from −1.47 to +2.45 mm/s, so one outside that range may be further off."], "structure": {"cell": {"a": 13.983, "b": 20.941, "c": 3.484}, "sites": [["Mg", "2a", 0, 0, 0], ["Mg", "4g", 0.3113, 0, 0], ["Mg", "4i", 0, 0.1553, 0], ["Mg", "4i", 0, 0.3743, 0], ["Mg", "8p", 0.2392, 0.174, 0], ["Au", "8q", 0.1524, 0.3982, 0.5], ["In", "2c", 0.5, 0, 0.5], ["In", "8q", 0.1075, 0.2596, 0.5], ["In", "8q", 0.142, 0.0736, 0.5]], "relaxed_in": "r²SCAN", "starting_structure": "a guess, made by putting other elements into another crystal's structure, and relaxing or resizing it with learned potentials"}, "values": {"sites": {"Au": {"isomer_shift_mm_per_s": null, "quadrupole_splitting_mm_per_s": 1.0, "Vzz_1e21_V_per_m2": 9.22, "asymmetry": 0.41, "Vzz_axis": "along c"}}}, "ground_state": {"method": "r²SCAN", "program": "dft", "energy_above_hull_meV_per_atom": 8, "magnetic_order": "none"}, "notes_on_the_results": {"notes": ["The parameters are for atoms at rest. Velocities are for the γ ray of 77.3 keV. The splitting has the sign of eQVzz, for the ground level's tabulated quadrupole moment Q of +547 mb (Stone, IAEA, INDC(NDS)-0833, 2021).", "At Au the isomer shift comes out as +5.12 mm/s.", "At Au, a coarser mesh of k-points changes the quadrupole splitting by 0.05 mm/s.", "By Löwdin's projections in the DFT code, Au's d orbitals hold 9.77 electrons, and dxy + dx²−y² − (dxz + dyz)/2 − dz² is −0.04, with z along the axis of Vzz. These counts move charge from anions to cations, so they compare only between sites with like neighbours, and to about 0.03 electron. A positive imbalance makes Vzz more positive, but uneven p orbitals, which aren't counted, often outweigh it.", "The isomer shift is against a source in Pt, from the density at the nucleus by a straight line that is fitted to the measured shifts of 12 sites. It misses those by nearly a fifth of their range, so the shift isn't given as a value."]}, "run_times": {"this_property": ["r²SCAN single point with electric field gradients (24 atoms, 360 k-points): 3.6 min on 4 vCPUs (Intel Xeon).", "r²SCAN single point with electric field gradients on a coarser k-mesh as a check (24 atoms, 168 k-points): 2.1 min on 4 vCPUs (Intel Xeon).", "r²SCAN single point (24 atoms, 168 k-points): 38 s on 16 vCPUs (Intel Xeon).", "Together these used 33 vCPU-minutes."]}}